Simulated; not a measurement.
{"series": "Loss of an alkene from NEt2 in MCl3(NEt2), in the gas", "what_changes": "the central atom, M", "about": "These values are gathered from the members' own records, and the series may have further members that aren't given here. A pair of members is compared in the methods that have both. The methods disagree on it if two put it in opposite orders, each by more than any stated margin, and it's otherwise too close to tell if one is within that margin. Signs are counted likewise. A percentage is null where the mean size is within the margin. Agreement between methods doesn't show that they're right.", "quantities": [{"quantity": "the reaction's enthalpy at 298 K, in kJ/mol", "methods_and_checks": ["Single points, in Gaussian bases, on PBE0-D3(BJ) structures, with shared vibrational and spin–orbit terms. CCSD(T) is in a triple-zeta basis, with MP2's correction to quadruple zeta. A member may never have been made. The check that follows covers only the members that are marked as within it. On 16 measured enthalpies of reductive elimination (of H2, CH4, SiH4 or a halogen, mostly from groups 13 and 14), ωB97M-V is off by a mean of 11 kJ/mol (3.7%), and passes the marks that were set beforehand."], "members": [{"member": "TiCl3(NEt2)", "ωB97M-V": 86.2, "PBE0-D3(BJ)": 100.9, "r²SCAN-D4": 91.7, "ωB97M(2)": 93.9, "CCSD(T)": 89.1}, {"member": "ZrCl3(NEt2)", "ωB97M-V": 83.4, "PBE0-D3(BJ)": 98.1, "r²SCAN-D4": 88.7, "ωB97M(2)": 88.7, "CCSD(T)": 84.0}, {"member": "HfCl3(NEt2)", "ωB97M-V": 80.6, "PBE0-D3(BJ)": 94.5, "r²SCAN-D4": 85.4, "ωB97M(2)": 86.5, "CCSD(T)": 80.4}, {"member": "SiCl3(NEt2)", "ωB97M-V": 75.3, "PBE0-D3(BJ)": 87.8, "r²SCAN-D4": 77.8, "ωB97M(2)": 77.7, "CCSD(T)": 72.4}, {"member": "GeCl3(NEt2)", "ωB97M-V": 75.7, "PBE0-D3(BJ)": 88.8, "r²SCAN-D4": 78.8, "ωB97M(2)": 78.1, "CCSD(T)": 73.6}, {"member": "SnCl3(NEt2)", "ωB97M-V": 79.2, "PBE0-D3(BJ)": 92.4, "r²SCAN-D4": 83.3, "ωB97M(2)": 81.9, "CCSD(T)": 77.1}], "agreement": {"margin": 4.0, "all methods": {"on_each_member's_sign": {"agree": 6, "disagree": 0}, "on_each_pair's_order": {"agree": 9, "disagree": 0, "too_close_to_tell": 6}}, "PBE0-D3(BJ) against ωB97M-V": {"on_each_member's_sign": {"agree": 6, "disagree": 0}, "on_each_pair's_order": {"agree": 9, "disagree": 0, "too_close_to_tell": 6}, "mean_difference": 13.7, "mean_absolute_difference_as_percent_of_the_mean_size": 17.1, "mean_absolute_difference_in_changes_between_members_as_percent_of_their_mean_size": 20.9}, "r²SCAN-D4 against ωB97M-V": {"on_each_member's_sign": {"agree": 6, "disagree": 0}, "on_each_pair's_order": {"agree": 9, "disagree": 0, "too_close_to_tell": 6}, "mean_difference": 4.22, "mean_absolute_difference_as_percent_of_the_mean_size": 5.3, "mean_absolute_difference_in_changes_between_members_as_percent_of_their_mean_size": 28.2}, "ωB97M(2) against ωB97M-V": {"on_each_member's_sign": {"agree": 6, "disagree": 0}, "on_each_pair's_order": {"agree": 9, "disagree": 0, "too_close_to_tell": 6}, "mean_difference": 4.4, "mean_absolute_difference_as_percent_of_the_mean_size": 5.5, "mean_absolute_difference_in_changes_between_members_as_percent_of_their_mean_size": 50.1}, "CCSD(T) against ωB97M-V": {"on_each_member's_sign": {"agree": 6, "disagree": 0}, "on_each_pair's_order": {"agree": 9, "disagree": 0, "too_close_to_tell": 6}, "mean_difference": -0.633, "mean_absolute_difference_as_percent_of_the_mean_size": 2.2, "mean_absolute_difference_in_changes_between_members_as_percent_of_their_mean_size": 49.4}}}, {"quantity": "the saddle point's enthalpy over the separate reactants at 298 K, in kJ/mol", "methods_and_checks": ["Single points, in Gaussian bases, on PBE0-D3(BJ) structures, with shared vibrational and spin–orbit terms. CCSD(T) is in a triple-zeta basis, with MP2's correction to quadruple zeta. A member may never have been made. The check that follows covers only the members that are marked as within it. A check on 9 measured activation energies (of β-hydride elimination from alkyls of B, Al and Ga, and of the decay of SiH4, Si2H6 and GeH4) missed its marks, as only 5 gave a saddle in PBE0. With ωB97M-V added for such saddles, 9 of the same cases give one, and ωB97M-V is off by a mean of 10 kJ/mol (6.3%), and most on Si2H6, whose saddle lies under its products. Its changes between like molecules are 83% off, and too few are clear for a verdict."], "members": [{"member": "TiCl3(NEt2)", "ωB97M-V": 293.6, "PBE0-D3(BJ)": 288.1, "r²SCAN-D4": 271.1, "ωB97M(2)": 288.2, "CCSD(T)": 290.2}, {"member": "ZrCl3(NEt2)", "ωB97M-V": 308.5, "PBE0-D3(BJ)": 300.5, "r²SCAN-D4": 282.3, "ωB97M(2)": 305.4, "CCSD(T)": 304.4}, {"member": "HfCl3(NEt2)", "ωB97M-V": 324.3, "PBE0-D3(BJ)": 315.5, "r²SCAN-D4": 306.6, "ωB97M(2)": 327.4, "CCSD(T)": 326.3}, {"member": "SiCl3(NEt2)", "ωB97M-V": 307.3, "PBE0-D3(BJ)": 298.0, "r²SCAN-D4": 279.6, "ωB97M(2)": 308.5, "CCSD(T)": 306.6}, {"member": "GeCl3(NEt2)", "ωB97M-V": 300.0, "PBE0-D3(BJ)": 284.9, "r²SCAN-D4": 269.2, "ωB97M(2)": 300.2, "CCSD(T)": 298.7}, {"member": "SnCl3(NEt2)", "ωB97M-V": 290.4, "PBE0-D3(BJ)": 256.9, "r²SCAN-D4": 236.4, "ωB97M(2)": 282.9, "CCSD(T)": 272.1}], "agreement": {"margin": 4.0, "all methods": {"on_each_member's_sign": {"agree": 6, "disagree": 0}, "on_each_pair's_order": {"agree": 12, "disagree": 0, "too_close_to_tell": 3}}, "PBE0-D3(BJ) against ωB97M-V": {"on_each_member's_sign": {"agree": 6, "disagree": 0}, "on_each_pair's_order": {"agree": 12, "disagree": 0, "too_close_to_tell": 3}, "mean_difference": -13.4, "mean_absolute_difference_as_percent_of_the_mean_size": 4.4, "mean_absolute_difference_in_changes_between_members_as_percent_of_their_mean_size": 73.0}, "r²SCAN-D4 against ωB97M-V": {"on_each_member's_sign": {"agree": 6, "disagree": 0}, "on_each_pair's_order": {"agree": 12, "disagree": 0, "too_close_to_tell": 3}, "mean_difference": -29.8, "mean_absolute_difference_as_percent_of_the_mean_size": 9.8, "mean_absolute_difference_in_changes_between_members_as_percent_of_their_mean_size": 93.9}, "ωB97M(2) against ωB97M-V": {"on_each_member's_sign": {"agree": 6, "disagree": 0}, "on_each_pair's_order": {"agree": 13, "disagree": 0, "too_close_to_tell": 2}, "mean_difference": -1.92, "mean_absolute_difference_as_percent_of_the_mean_size": 1.1, "mean_absolute_difference_in_changes_between_members_as_percent_of_their_mean_size": 34.4}, "CCSD(T) against ωB97M-V": {"on_each_member's_sign": {"agree": 6, "disagree": 0}, "on_each_pair's_order": {"agree": 13, "disagree": 0, "too_close_to_tell": 2}, "mean_difference": -4.3, "mean_absolute_difference_as_percent_of_the_mean_size": 1.6, "mean_absolute_difference_in_changes_between_members_as_percent_of_their_mean_size": 51.4}}}]}